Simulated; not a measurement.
{"material": "AlN with Sc on 8.33% of the cation sites, as a (0001) film at -1% biaxial strain", "series": ["AlN with 4 Sc on cation sites, in a cell of 48 formula units, as a film: the strain changes", "AlN with 4 X on cation sites, in a cell of 48 formula units, as a film at -1% strain: the element X changes", "AlN with n Sc on cation sites, in a cell of 48 formula units, as a film at -1% strain: the number n changes"], "method": "Plane-wave PAW DFT in our DFT code, with static nuclei, in a neutral periodic cell of 48 formula units, Al44Sc4N48. Structures were searched with the learned potential PET-MAD, which also proposed the steps, and relaxed on r²SCAN+rVV10's forces at the k-point (¼, ¼, ¼). Values in r²SCAN, PBEsol and LDA are each relaxed again in that functional, on its own lattice, and HSE06's are single points on the r²SCAN+rVV10 structures. Energies, gaps and charges are taken on four k-points that include Γ, after a search for lower electronic states, which also tries spin in the main method, and in the others if the gap is narrow. A gap is between the last filled and the first empty level there, a defect's included. The smooth cutoff is centred at 570 eV, or 510 eV in HSE06. The film is a bulk cell with no surfaces, whose plane is held at this strain from the same composition's stress-free wurtzite phase (positive is tensile). Its height is free. The cations are in one fixed quasi-random arrangement. Coordinations are Hoppe's effective ones, with their weighted bond lengths. The dopants' and vacancies' sites aren't searched again in the reversed state, so it can differ in energy. Uniform reversal is a climbing elastic band on which the columns of atoms along c are held in step. The atoms are otherwise free. A barrier is its top over the starting state. That top wasn't tested for a second unstable direction, so a lower way may lie beside it. The polarisation is half the charge that a reversal moves along c, by Berry phases. Those phases, and the images' and the reversed state's energies, are at (¼, ¼, ¼). The steepest slope is the field along c at which the band's own path would run downhill throughout. Nothing is relaxed in a field, so it only estimates the intrinsic coercive field. Real films switch by nuclei and moving walls, at lower fields. The free path holds no atoms, and its barrier depends on the cell's size. It was searched with PET-MAD, on which its way between the saddles rests. The other methods have only the saddle that is highest in the main one.", "known_errors": ["The checks against measurements give mean differences, for r²SCAN+rVV10 unless another method is named. Our marks were set beforehand. A value's is in brackets, and changes between compositions or stresses have to be within 50% of their size, with 80% going the right way.", "The polarisation, against the remanent one of AlScN, AlBN, AlYN, AlGdN, GaScN and ZnMgO films: 7% off on 15 values (mark 10%); the changes are 37% off; 6 of 6 go the right way. This met our marks.", "The steepest slope of a uniform reversal's energy against its polarisation, in stress-free cells, against alloy films' coercive fields: 4.0 times as large on 9 values (mark 50%). This missed our marks. In clamped AlScN it's 6 times. Films switch by nuclei and moving walls.", "That slope's relative changes, against those of coercive fields: the changes are 39% off; 12 of 14 go the right way. This met our marks.", "Barriers have no measured values. Other dopants weren't checked, nor the effects of vacancies.", "VASP's r²SCAN+rVV10 differs by 1% on 6 barriers (of 228 meV per formula unit on average).", "In undoped crystals, on 24 barriers (of 409 meV per formula unit on average), the differences from the RPA are 3% for r²SCAN+rVV10, 4% for r²SCAN, 8% for PBEsol, 4% for LDA and 2% for HSE06.", "The free path is searched twice, the second time harder, and the lower sound one is kept. ", "Our DFT code warns that the Berry phases' mesh is coarse, but 2×2×4 k-points changed 7 polarisations by 0.2% at most.", "Another quasi-random arrangement of the dopants changed 12 uniform barriers by 4% on average, and 19 meV per formula unit at most."], "starting_state": {"r²SCAN+rVV10": {"a_A": 3.11, "c_A": 5.022, "c_over_a": 1.615, "mean_u": 0.3809, "least_and_most_buckling_of_a_column_A": [0.5, 0.63], "volume_per_cation_site_A3": 21.04, "by_element": {"Al": {"coordination": 4.0, "bond_A": 1.885, "bader_charge_e": 2.5}, "Sc": {"coordination": 4.0, "bond_A": 2.044, "bader_charge_e": 1.88}, "N": {"coordination": 3.9, "bond_A": 1.893, "bader_charge_e": -2.45}}, "mean_stress_in_the_plane_GPa": -4.6}, "gap_eV": {"r²SCAN+rVV10": 4.84, "HSE06": 5.69}}, "uniform_reversal": {"by the layered hexagonal structure": {"motion": "Each buckled layer flattens, and buckles the other way.", "barrier_meV_per_formula_unit": {"r²SCAN+rVV10": 460.4, "r²SCAN": 465.0, "PBEsol": 418.0, "LDA": 426.0, "HSE06": 455.9}, "polarisation_uC_per_cm2": {"r²SCAN+rVV10": 134.5, "r²SCAN": 134.3, "PBEsol": 133.5, "LDA": 135.6}, "steepest_slope_as_a_field_there_and_back_MV_per_cm": {"r²SCAN+rVV10": [39.5, 39.6], "r²SCAN": [39.2, 39.3], "PBEsol": [36.4, 36.3], "LDA": [37.9, 38.0]}, "reversed_state's_energy_meV_per_formula_unit": {"r²SCAN+rVV10": 0.0, "r²SCAN": 0.0, "PBEsol": 0.0, "LDA": 0.0}, "r²SCAN+rVV10": {"anions'_mean_travel_against_the_cations_A": 1.196, "effective_charge_of_an_anion_over_that_travel_e": -2.95, "images": {"charge_switched_uC_per_cm2": [0.0, 8.2, 21.7, 41.1, 66.7, 97.8, 134.5, 171.2, 202.4, 227.9, 247.2, 260.7, 269.0], "energy_meV_per_formula_unit": [0.0, 23.2, 90.1, 188.8, 306.1, 412.7, 460.5, 412.7, 305.9, 188.9, 90.4, 23.2, 0.0], "largest_force_left_eV_per_A": 0.04}}, "top": {"r²SCAN+rVV10": {"a_A": 3.11, "c_A": 4.469, "c_over_a": 1.437, "mean_u": 0.5, "least_and_most_buckling_of_a_column_A": [0.0, 0.0], "volume_per_cation_site_A3": 18.72, "by_element": {"Al": {"coordination": 3.4, "bond_A": 1.803, "bader_charge_e": 2.53}, "Sc": {"coordination": 4.2, "bond_A": 1.997, "bader_charge_e": 1.84}, "N": {"coordination": 3.3, "bond_A": 1.812, "bader_charge_e": -2.47}}, "mean_stress_in_the_plane_GPa": -41.0}, "gap_eV": {"r²SCAN+rVV10": 3.03, "HSE06": 3.86}}}}, "lowest_free_path_found": {"search": "PET-MAD relaxed 10 paths, towards 1 reversed state. The one that was kept, by its r²SCAN+rVV10 top, began as the route by the layered hexagonal structure, taken by single columns. It has 22 high summits in PET-MAD, of which r²SCAN+rVV10 refined 1.", "barrier_meV_per_formula_unit": {"r²SCAN+rVV10": 85.9, "r²SCAN": 81.9, "PBEsol": 84.5, "LDA": 88.0, "HSE06": 82.6}, "r²SCAN+rVV10": {"barrier_eV_per_cell": 4.12, "barrier_over_the_lowest_uniform_one": 0.19, "columns_at_the_top": {"under a fifth of the way": 7, "on their way": 1, "over four fifths of the way": 16}}, "top": {"r²SCAN+rVV10": {"a_A": 3.11, "c_A": 5.112, "c_over_a": 1.643, "mean_u": 0.545, "least_and_most_buckling_of_a_column_A": [-0.66, 0.68], "volume_per_cation_site_A3": 21.41, "by_element": {"Al": {"coordination": 3.9, "bond_A": 1.876, "bader_charge_e": 2.5}, "Sc": {"coordination": 4.0, "bond_A": 2.05, "bader_charge_e": 1.89}, "N": {"coordination": 3.9, "bond_A": 1.884, "bader_charge_e": -2.45}}, "mean_stress_in_the_plane_GPa": -5.7}, "gap_eV": {"r²SCAN+rVV10": 4.3, "HSE06": 5.04}}}, "changes": {"from": "AlN with Sc on 8.33% of the cation sites, as a (0001) film at 0% biaxial strain", "the barrier to uniform reversal by the layered hexagonal structure, in meV per formula unit": {"r²SCAN+rVV10": 81.3, "r²SCAN": 79.7, "PBEsol": 79.2, "LDA": 82.8, "HSE06": 80.0, "methods_agree_on_the_sign": "yes"}, "the barrier on the lowest free path found, in meV per formula unit": {"r²SCAN+rVV10": 2.4, "r²SCAN": 2.0, "PBEsol": 2.9, "LDA": 3.0, "HSE06": 2.2, "methods_agree_on_the_sign": "too close to tell"}, "the polarisation that reverses by the layered hexagonal structure, in μC/cm²": {"r²SCAN+rVV10": 5.2, "r²SCAN": 5.1, "PBEsol": 5.3, "LDA": 5.5, "methods_agree_on_the_sign": "yes"}}, "r²SCAN+rVV10_structure_at_the_top_by_the_layered_hexagonal_structure": {"cell_A": [[9.331, 0.0, 0.0], [0.0, 10.774, 0.0], [0.0, 0.0, 8.939]], "fractional_positions": {"Al": "0.0003 0.0013 0.9711; 0.1664 0.2508 0.9709; 0.0016 0.1674 0.2170; 0.1646 0.4174 0.2169; 0.9950 0.0019 0.4692; 0.1620 0.2503 0.4693; 0.9999 0.1676 0.7234; 0.1628 0.4162 0.7223; 0.9994 0.4996 0.9688; 0.1652 0.7501 0.9693; 0.0024 0.6655 0.2169; 0.1640 0.9153 0.2172; 0.9941 0.5000 0.4715; 0.1603 0.7499 0.4710; 0.9995 0.6654 0.7237; 0.1624 0.9164 0.7230; 0.3318 0.9994 0.9704; 0.5001 0.2467 0.9720; 0.3309 0.1677 0.2166; 0.4991 0.4119 0.2188; 0.5044 0.2466 0.4689; 0.3299 0.1639 0.7240; 0.3324 0.5011 0.9694; 0.4994 0.7515 0.9680; 0.3303 0.6687 0.2157; 0.4995 0.9209 0.2167; 0.5038 0.7515 0.4728; 0.3310 0.6723 0.7239; 0.5016 0.9177 0.7239; 0.6678 0.9995 0.9698; 0.8337 0.2490 0.9718; 0.6677 0.1658 0.2171; 0.8361 0.4122 0.2172; 0.6724 0.0002 0.4708; 0.8336 0.2492 0.4687; 0.6705 0.1621 0.7234; 0.8369 0.4147 0.7234; 0.6686 0.4992 0.9705; 0.8354 0.7514 0.9688; 0.8360 0.9206 0.2174; 0.6727 0.4993 0.4707; 0.8357 0.7517 0.4724; 0.6696 0.6705 0.7226; 0.8359 0.9174 0.7232", "Sc": "0.3318 0.9987 0.4701; 0.5024 0.4140 0.7222; 0.3312 0.5022 0.4687; 0.6674 0.6670 0.2193", "N": "0.0012 0.0030 0.2163; 0.1660 0.2514 0.2166; 0.9989 0.1660 0.4715; 0.1516 0.4125 0.4674; 0.9996 0.0023 0.7241; 0.1664 0.2505 0.7235; 0.0004 0.1677 0.9689; 0.1667 0.4172 0.9723; 0.9983 0.5003 0.2164; 0.1652 0.7494 0.2163; 0.9982 0.6639 0.4726; 0.1501 0.9118 0.4686; 0.9995 0.4996 0.7240; 0.1633 0.7516 0.7240; 0.9995 0.6658 0.9680; 0.1656 0.9165 0.9717; 0.3307 0.0011 0.2181; 0.4993 0.2461 0.2167; 0.3320 0.1799 0.4698; 0.5135 0.4108 0.4696; 0.3307 0.9970 0.7225; 0.5009 0.2335 0.7237; 0.3317 0.1659 0.9708; 0.4993 0.4154 0.9707; 0.3339 0.5006 0.2180; 0.4881 0.7578 0.2165; 0.3326 0.6830 0.4713; 0.5148 0.9136 0.4727; 0.3213 0.5072 0.7211; 0.5010 0.7505 0.7244; 0.3329 0.6676 0.9687; 0.4996 0.9184 0.9678; 0.6676 0.9997 0.2162; 0.8349 0.2470 0.2200; 0.6694 0.1644 0.4681; 0.8338 0.4140 0.4700; 0.6696 0.9976 0.7245; 0.8329 0.2492 0.7206; 0.6681 0.1659 0.9725; 0.8345 0.4146 0.9706; 0.6675 0.4863 0.2161; 0.8470 0.7575 0.2208; 0.6688 0.6657 0.4722; 0.8342 0.9167 0.4707; 0.6809 0.5070 0.7247; 0.8358 0.7523 0.7203; 0.6676 0.6677 0.9693; 0.8346 0.9172 0.9700"}}, "run_times": ["one route's r²SCAN+rVV10 relaxations and elastic bands in our DFT code, with starts and steps from PET-MAD (96 atoms): 611 s on 8 vCPUs (AMD EPYC).", "a search for paths with PET-MAD, and its r²SCAN+rVV10 saddles in our DFT code, 2 runs (96 atoms): 2,389 to 3,805 s each on 16 vCPUs (AMD EPYC).", "r²SCAN+rVV10 single points in our DFT code, with a search for lower electronic states and Bader charges (96 atoms): 162 s on 16 vCPUs (AMD EPYC).", "the phases, bands and saddle relaxed again in r²SCAN, in our DFT code, with steps from PET-MAD (96 atoms): 364 s on 8 vCPUs (AMD EPYC).", "r²SCAN single points in our DFT code, with a search for lower electronic states (96 atoms): 77 s on 16 vCPUs (AMD EPYC).", "the phases, bands and saddle relaxed again in PBEsol, in our DFT code, with steps from PET-MAD (96 atoms): 254 s on 8 vCPUs (AMD EPYC).", "PBEsol single points in our DFT code, with a search for lower electronic states (96 atoms): 24 s on 16 vCPUs (AMD EPYC).", "the phases, bands and saddle relaxed again in LDA, in our DFT code, with steps from PET-MAD (96 atoms): 330 s on 8 vCPUs (AMD EPYC).", "LDA single points in our DFT code, with a search for lower electronic states (96 atoms): 24 s on 16 vCPUs (AMD EPYC).", "HSE06 single points in our DFT code, with a search for lower electronic states (96 atoms): 23 s on one H200.", "r²SCAN+rVV10 single points in our DFT code, with a search for lower electronic states and Berry phases (96 atoms): 153 s on 16 vCPUs (AMD EPYC).", "r²SCAN single points in our DFT code, with a search for lower electronic states and Berry phases (96 atoms): 215 s on 16 vCPUs (AMD EPYC).", "PBEsol single points in our DFT code, with a search for lower electronic states and Berry phases (96 atoms): 50 s on 16 vCPUs (AMD EPYC).", "LDA single points in our DFT code, with a search for lower electronic states and Berry phases (96 atoms): 41 s on 16 vCPUs (AMD EPYC)."]}